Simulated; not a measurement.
{"film": "amorphous In–Ga oxide (In:Ga = 1:2)", "defect": "a proton", "series": "Protons in whole cells of amorphous In–Ga–Zn oxides, from film to film", "method": "Plane-wave PAW DFT in our DFT code, at the one k-point (¼, ¼, ¼) and at the film's own fixed lattice. r²SCAN found the structures, with the middle of a smooth cutoff at 330 eV in the searches and then at 540 eV. HSE06, DD-PBE0 and HISS are single points at those structures, at 510 eV. DD-PBE0 has 1/ε∞ = 0.284 of exact exchange, by the film's calculated ε∞, and HISS is a double range-separated hybrid. An even number of electrons was relaxed without spin, and then tested for a lower magnetic state in r²SCAN, but not in the hybrids. \"HSE06, relaxed\" has each structure converged again in HSE06. The search alone was at the k-point (½, ½, ½). A site is named by the metals about its O in the perfect film. The proton was relaxed from three starts on every O, and from more on the lower ones, with no anneal of the film. The hydride was relaxed in holes throughout the cell, and again about the lowest. A minimum or a hop wasn't kept if its atoms that move over 0.5 Å are 20 or more, and form a chain across the cell, and so join their own images. A glass can relax for good when it's disturbed. So at low or limiting minima the defect was undone and the film relaxed, and any gain of over 0.05 eV was added back there, and at each minimum that is nearer to that film than to the first. That test can miss a gain, so a low site may still owe some of its depth to one. It can also find a gain that a form hadn't taken, which puts that form too high. At −1, H was also searched throughout the cell as a hydroxyl beside two electrons that metals trap, mostly by drawing two metals together as the O between them made way. That search was at (¼, ¼, ¼), and passed over any form whose undoing left the glass itself lower. Each such form has its own correction for images. It had no hops, so how fast it arises is unknown. The table's energies are r²SCAN single points at 540 eV on the search's structures. An O's lowest minimum may also be one that the search for hops came upon, and the low sites were searched hardest. The cell's lowest were relaxed again at 540 eV. A linear fit of ours, of the hybrids' energies to interatomic distances, then picked any further minima of charge +1 that a hybrid might put under the lowest, and up to three of those were converged too. One was passed over if it lay in another relaxed film, or if its own or a neighbour's undoing showed a gain in r²SCAN, or by that fit one of over half its depth in a hybrid. No value is the fit's. A formation energy has the Fermi level at the same method's conduction edge, with the atoms at rest, counts O from ½O₂ and H from ½H₂, and has Kumagai and Oba's correction for a charge's images, as the mean over the cell's converged structures at that charge. The level is the Fermi level at which the lowest forms that were found at the two charges tie, wherever they lie in the cell. It's counted from that edge, so one in the gap is negative. Lengths, charges and harmonic wavenumbers are r²SCAN's. In, Ga and Zn count as bonded to O within 2.65, 2.35 and 2.5 Å, and to H within 2.45, 2.2 and 2.25. A bond to O is broken or made if it passes that by 0.15 Å on both sides.", "film's_making": "The film is modelled by 8 cubic, periodic and stoichiometric cells of 180 atoms, with no surface and no hydrogen of their own. A learned potential cooled each from a melt, at 10 K/ps from 1,900 to 700 K, at no pressure. r²SCAN relaxed the cells to zero pressure, though a cube keeps a shear stress of about 1 GPa, and aged them: it put a vacancy (neutral, and +2) or a proton at each O, or a hydride beside each metal atom, relaxed, undid that and relaxed again, and kept any form that was over 0.04 eV lower with no O–O or metal–metal bond. A wider search can still find lower ones. A sputtered or ALD film isn't made so, and its structure may differ.", "known_errors": "In six cells of different compositions, r²SCAN's search for the proton went on with more starts at every O and about 70% more hops, which lowered the lowest site in one, by 0.06 eV. An anneal by a learned potential, of 32 ps at up to 900 K, then led to a deeper site in two, by 0.12 and 0.18 eV (9 and 15% of the long-range barrier), or in all six, by up to 0.5, if changes that span the cell count. None of those cells was of lowered density. Some of a site's depth in a hybrid may be a gain of the film's that r²SCAN lacks. The remaining tests were of defects at single sites in such films. Forms in five compositions were relaxed again in cells eight times as large, in r²SCAN at the lower cutoff and with no new search. Some bare vacancies then gave their electrons to the band, and fell by 0.4 to 1.5 eV (30% of r²SCAN's gap or more), so the small cell can hold forms that a film wouldn't. They were all three neutral ones whose filled level lay within 0.3 eV of the conduction edge, three of 13 from there to 0.7, and seven of nine at +1 within 0.6, but none of 13 deeper forms. With electrons kept at the defect, 39 levels moved by 0.05 eV (root mean square; 4% of that gap), and 81 formation energies by 0.06, but 20 others, in which more than five atoms move over 0.5 Å, by 0.18 (15%). At the same structures, 16 r²SCAN levels differed in VASP by 0.04 eV, and 40 formation energies by 0.07 (root mean squares; 3 and 5% of the gap). From each method's conduction edge, 29 levels lay on average 0.57 eV higher in r²SCAN than in the RPA with G₀W₀'s edge, and 0.40 higher in HSE06 (19 and 14% of G₀W₀'s gap). DD-PBE0's and HISS's differed from the RPA's by 2 and 5% of it (root mean squares), though their gaps are 17% wider. Those tests were made before the hydroxyl was searched at −1. With about twice the starts its energy stayed within 0.05 eV at 17 of 24 sites, fell at six, by up to 0.3 eV (about 25% of r²SCAN's gap), and rose at one, by 0.4. A site then also starts from the whole cell's other minima, which lowered about one in eight, by a median of 0.3 eV and up to 1.2. Others may be missed by as much. In cells eight times as large, 20 forms with two electrons trapped beside one H were relaxed again too. Five of the nine whose filled level lay over r²SCAN's conduction edge or within 0.3 eV of it gave them to the band, but none of 11 deeper ones. With their electrons kept, their levels moved by 0.05 eV (root mean square; 3% of r²SCAN's gap). With the hydroxyl, 13 r²SCAN levels differed in VASP by 0.02 eV (2% of the gap), and 11 lay on average 0.57 eV over the RPA's, HSE06's 0.36 over, DD-PBE0's 0.04 under and HISS's 0.06 over (19, 12, 1 and 2% of G₀W₀'s gap). The correction for images puts its whole charge at the H, which by a model of two point charges lowers its level by about 0.02 eV.", "lab_check": "We found no measured thermodynamic level or formation energy of this defect in an amorphous film, so those and their trends with composition are unchecked. r²SCAN and HSE06 make H a shallow donor in crystalline ZnO, In₂O₃ and β-Ga₂O₃, as H or muonium is observed to be, while DD-PBE0 and HISS put its (+1/−1) level 0.3 eV under β-Ga₂O₃'s conduction edge. In dense amorphous InGaZnO₄ each method makes the lowest H⁺ stabler than the lowest H⁻ up to the conduction edge, in all eight cells, and in HSE06 no neutral atom was stable at any of 58 sites, as measured carriers and muons imply. A hydroxyl beside two trapped electrons, which was searched after that check, is stabler than the cell's lowest H⁺ at the edge in one of them in DD-PBE0 and HISS, and in none in r²SCAN or HSE06. With no bar set, H⁻'s filled level there (at the 50 or so sites where it stood out from the valence band) was on average 27% shallower in HSE06 than a measured state that grows with H but may be OH's, and 3 to 6% deeper in HISS and DD-PBE0. Five of hydrogen's harmonic wavenumbers in crystalline ZnO and In₂O₃ were 5.3% from measured ones in r²SCAN (root mean square, with the stretches' anharmonicity taken out), which just misses our bar of 5%. HSE06's gap of amorphous InGaZnO₄ is 21% under measured ones, and DD-PBE0's and HISS's are 8 to 9% over.", "cell": {"name": "cell 4", "atoms": "In24 Ga48 O108", "side_Å": 13.1, "film's_density_g/cm³": 5.82, "defects_per_cm³": "4e+20"}, "table_in_r²SCAN": {"columns": "the O and its metals; and at its lowest minimum, H's distances to that O and to the next in Å, the furthest move of an atom of the film in Å, and the energy. Energies are in eV, over the table's lowest.", "rows": ["72 InGa2 0.988 1.90 0.5 0.85", "73 Ga3 0.996 1.69 1.0 1.17", "74 In3Ga 1.007 1.58 0.5 1.18", "75 In3 0.982 1.82 0.5 0.72", "76 InGa2 0.986 1.69 0.3 1.58", "77 Ga3 0.974 2.48 0.5 0.92", "78 In2Ga2 0.975 1.90 1.3 1.04", "79 In3Ga 1.020 1.55 0.5 1.21", "80 InGa2 0.986 2.03 0.5 1.15", "81 InGa3 1.017 1.52 0.5 1.01", "82 InGa2 0.998 1.69 0.7 1.44", "83 In2Ga 1.011 1.59 1.0 0.79", "84 InGa2 0.994 1.79 0.4 0.51", "85 InGa2 1.031 1.46 0.3 0.57", "86 Ga3 1.003 1.63 0.5 0.63", "87 InGa2 0.984 1.99 0.8 0.62", "88 Ga3 0.977 1.95 0.2 1.65", "89 In2Ga2 0.983 1.85 0.3 1.30", "90 InGa2 0.988 1.63 0.8 0.58", "91 In2Ga 0.980 2.09 0.3 1.28", "92 Ga3 0.999 1.67 0.7 1.44", "93 InGa3 1.017 1.55 1.0 0.78", "94 Ga3 0.994 1.66 1.2 0.94", "95 In2Ga2 1.049 1.45 0.9 1.45", "96 Ga3 0.992 1.72 0.6 0.39", "97 Ga3 1.011 1.59 0.9 0.39", "98 In2Ga 0.971 2.69 0.3 0.83", "99 Ga3 0.977 1.92 0.8 1.27", "100 In2Ga 1.027 1.54 0.8 0.98", "101 In2Ga2 0.973 2.43 0.6 1.72", "102 In3 0.973 2.01 0.5 0.75", "103 Ga3 0.984 1.79 1.4 0.28", "104 Ga3 0.972 2.47 1.0 1.06", "105 InGa2 1.000 1.79 0.3 1.53", "106 Ga3 1.055 1.45 1.1 0.92", "107 InGa2 0.967 2.22 0.1 1.16", "108 In4 0.986 2.00 0.4 1.23", "109 InGa2 1.013 1.61 0.2 1.30", "110 In2Ga2 0.977 2.00 0.9 0.48", "112 In2Ga 1.005 1.61 0.3 0.88", "113 In3Ga 0.969 2.13 0.4 0.67", "115 InGa3 0.998 1.70 1.0 1.02", "116 InGa2 0.970 2.40 0.6 0.99", "117 InGa2 0.992 1.76 0.5 1.31", "118 In2Ga 0.980 2.18 0.3 1.12", "119 Ga3 0.996 1.72 0.6 1.21", "120 Ga3 0.980 2.27 0.4 1.13", "121 In2Ga 0.981 1.93 0.3 1.29", "122 In2Ga2 0.974 2.18 1.8 0.52", "123 InGa2 0.977 2.39 0.3 1.01", "124 In4 0.987 1.68 0.8 1.09", "125 InGa2 0.982 1.93 0.8 1.41", "126 In2Ga2 1.009 1.62 0.7 2.03", "128 Ga3 1.001 1.63 0.3 1.17", "129 InGa2 0.978 2.38 0.4 1.28", "130 Ga3 0.972 2.50 0.7 1.30", "131 InGa2 1.010 1.59 0.3 0.68", "132 In2Ga 0.971 2.43 0.5 0.72", "133 Ga3 1.031 1.53 0.5 1.50", "135 InGa2 0.982 1.89 0.8 0.74", "136 InGa2 1.051 1.47 1.4 0.75", "137 In2Ga2 0.985 1.93 1.4 0.75", "138 InGa2 0.983 1.96 0.3 1.09", "139 InGa2 0.977 2.25 0.8 1.14", "140 Ga3 0.977 1.97 0.2 1.36", "141 In2Ga 0.978 2.17 0.4 1.11", "142 Ga3 0.985 1.93 0.8 0.77", "143 In2Ga 0.977 2.19 0.6 1.25", "144 InGa 0.988 1.78 0.3 0.59", "145 InGa2 0.988 1.65 0.7 0.82", "146 InGa 0.972 2.31 0.8 0.00", "147 In2Ga 0.969 2.15 0.2 1.41", "148 In2Ga2 0.981 1.89 0.3 1.56", "149 InGa2 1.004 1.73 0.3 0.63", "150 InGa2 0.978 2.10 0.7 0.59", "151 In2Ga 1.026 1.64 0.8 0.51", "152 Ga3 0.972 2.51 0.3 1.21", "153 InGa2 0.969 2.08 0.6 1.10", "155 InGa2 0.967 2.03 1.0 0.81", "156 In2Ga2 0.982 2.06 1.2 1.24", "157 Ga3 1.000 1.56 0.7 1.36", "158 In3Ga 0.998 1.78 0.7 1.82", "159 In3Ga 1.029 1.49 0.4 1.77", "160 In3Ga 0.991 1.68 0.4 1.57", "161 Ga3 1.001 1.68 0.5 1.12", "162 InGa2 0.968 2.36 0.1 1.36", "163 Ga3 0.972 2.53 0.2 0.93", "165 In2Ga 1.006 1.64 0.8 0.79", "166 InGa3 1.020 1.62 0.6 1.15", "168 In2Ga 0.971 2.55 0.7 0.65", "169 In2Ga2 0.989 1.70 0.6 1.13", "170 In2Ga 1.020 1.72 0.4 0.70", "171 Ga3 0.984 1.73 0.9 1.46", "172 Ga3 0.990 1.64 0.7 0.47", "173 Ga3 0.974 2.00 0.7 0.88", "174 In2Ga2 0.975 2.03 0.6 0.85", "175 InGa2 0.984 1.62 0.9 0.43", "176 Ga3 0.967 2.20 0.8 0.87", "177 Ga3 0.969 2.03 0.4 0.97", "178 In2Ga2 1.015 1.56 1.0 1.07", "179 In2Ga2 0.990 1.73 0.6 1.46"], "mean_eV": 1.03, "standard_deviation_eV": 0.37, "mean_by_metals_eV": {"In2Ga": "0.95 at 15 sites", "InGa2": "0.98 at 28 sites", "InGa3": "0.99 at 4 sites", "Ga3": "1.03 at 28 sites", "In2Ga2": "1.19 at 14 sites", "In3Ga": "1.37 at 6 sites"}}, "O_on_which_no_minimum_was_kept": {"InGa2": 5, "In3Ga": 1, "Ga3": 1}, "cell's_gap_eV": {"r²SCAN": 1.86, "HSE06": 2.96, "DD-PBE0": 4.0, "HISS": 3.95, "HSE06, relaxed": 3.01}, "lowest_at_charge_+1": [{"site": "O 146 (InGa)", "its_metals_in_the_perfect_film_(and_how_many_O_each_has)": "Ga at 1.77 Å (4 O), In at 2.01 Å (5 O)", "hydrogen_is": "a hydroxyl", "hydrogen": [{"nearest_O_Å": 0.972, "next_O_Å": 2.31, "between_those_O_Å": 3.25, "nearest_O's_metals": "Ga at 1.92 Å (5 O), In at 2.10 Å (5 O)", "Bader_charge_e": 0.61}], "H's_wavenumbers_cm⁻¹": [3642, 1108, 552], "film's_change": {"furthest_move": "O by 0.76 Å", "move_over_0.5_Å": "2 O", "bonds_broken": "3 Ga–O", "bonds_made": "2 Ga–O"}, "atoms_within_3.5_Å_xyz": "H 0.00 0.00 0.00; O 0.48 -0.02 -0.85; O -1.55 0.54 1.63; Ga 2.33 0.36 -0.52; O 0.40 -1.94 1.42; O 1.95 0.49 1.43; In -0.80 -0.85 -2.30; O -2.61 -0.32 -1.03; Ga 2.20 -1.37 1.66; Ga -3.08 -0.01 0.75; In -0.78 -1.00 2.94; In -1.00 2.61 1.91; O 0.62 3.28 0.61; O 3.16 -1.25 -0.06", "formation_energy_eV": {"r²SCAN": -1.19, "HSE06": -1.06, "DD-PBE0": -0.66, "HISS": -0.82, "HSE06, relaxed": -1.02}}, {"site": "O 146 (InGa)", "its_metals_in_the_perfect_film_(and_how_many_O_each_has)": "Ga at 1.77 Å (4 O), In at 2.01 Å (5 O)", "hydrogen_is": "a hydroxyl", "hydrogen": [{"nearest_O_Å": 0.971, "next_O_Å": 2.32, "between_those_O_Å": 3.28, "nearest_O's_metals": "Ga at 1.91 Å (5 O), In at 2.11 Å (5 O)", "Bader_charge_e": 0.61}], "H's_wavenumbers_cm⁻¹": [3656, 1095, 575], "film's_change": {"furthest_move": "O by 0.64 Å", "move_over_0.5_Å": "1 O", "bonds_broken": "2 Ga–O", "bonds_made": "1 Ga–O"}, "atoms_within_3.5_Å_xyz": "H 0.00 0.00 0.00; O 0.51 -0.13 -0.82; O -1.52 0.38 1.72; Ga 2.34 0.29 -0.50; O 1.90 0.46 1.44; In -0.85 -0.91 -2.23; O -2.40 -0.09 -0.96; O 0.52 -2.07 1.54; Ga 2.22 -1.32 1.71; Ga -3.02 -0.09 0.74; In -0.94 2.40 1.97; O 0.64 3.18 0.67; In -0.76 -1.12 3.04; O 3.18 -1.33 0.01", "formation_energy_eV": {"r²SCAN": -1.16, "HSE06": -1.03, "DD-PBE0": -0.62, "HISS": -0.76, "HSE06, relaxed": -0.99}}], "lowest_H⁻_at_charge_−1,_from_185_starts": [{"hydrogen_is": "H on metal", "hydrogen": [{"nearest_O_Å": 2.296, "its_metals": "Ga at 1.52 Å (3 O)", "Bader_charge_e": -0.37}], "H's_wavenumbers_cm⁻¹": [2152, 736, 672], "film's_change": {"furthest_move": "O by 0.86 Å", "move_over_0.5_Å": "3 O", "bonds_broken": "3 Ga–O", "bonds_made": "2 In–O and 1 Ga–O"}, "atoms_within_3.5_Å_xyz": "H 0.00 0.00 0.00; Ga -1.09 1.03 -0.22; O 1.54 -1.13 1.28; O 0.13 -2.23 -1.11; O -1.66 -1.30 1.41; Ga 0.11 -0.73 2.45; O -0.07 2.59 -0.58; O -1.88 0.61 -1.93; Ga -1.20 -2.51 0.05; O -0.53 1.03 2.56; Ga 2.74 0.26 0.65; Ga 1.87 -2.17 -0.49; O -2.55 1.43 0.85; O 2.57 1.35 -0.97; O 2.01 1.93 1.38; O 0.86 -0.16 -3.01", "formation_energy_eV": {"r²SCAN": 0.74, "HSE06": 0.55, "DD-PBE0": 0.07, "HISS": 0.01, "HSE06, relaxed": 0.52}}, {"hydrogen_is": "H on metal", "hydrogen": [{"nearest_O_Å": 2.25, "its_metals": "Ga at 1.52 Å (3 O)", "Bader_charge_e": -0.38}], "H's_wavenumbers_cm⁻¹": [2147, 744, 693], "film's_change": {"furthest_move": "O by 0.81 Å", "move_over_0.5_Å": "1 O", "bonds_broken": "1 Ga–O", "bonds_made": "2 In–O"}, "atoms_within_3.5_Å_xyz": "H 0.00 0.00 0.00; Ga -1.15 0.96 -0.27; O 1.45 -1.21 1.22; Ga 0.00 -0.80 2.35; O 0.04 -2.23 -1.22; O -1.73 -1.36 1.29; O -0.18 2.55 -0.62; Ga 2.65 0.20 0.61; O -1.80 0.43 -2.00; O -0.66 0.96 2.49; Ga 1.77 -2.21 -0.56; Ga -1.28 -2.59 -0.05; O 2.47 1.34 -0.97; O 1.89 1.86 1.36; O -2.68 1.37 0.67; Ga 1.75 2.93 -0.21; O 0.99 -0.11 -3.32", "formation_energy_eV": {"r²SCAN": 0.77, "HSE06": 0.64, "DD-PBE0": 0.18, "HISS": 0.18, "HSE06, relaxed": 0.6}}], "level_(+1/−1)_with_H⁻_alone_at_−1,_from_the_conduction_edge_eV": {"r²SCAN": 0.96, "HSE06": 0.81, "DD-PBE0": 0.37, "HISS": 0.41, "HSE06, relaxed": 0.77}, "methods_agree_on_its_sign": true, "lowest_hydroxyls_beside_two_trapped_electrons_at_charge_−1,_from_371_starts": [{"hydrogen_is": "a hydroxyl", "hydrogen": [{"nearest_O_Å": 0.996, "next_O_Å": 1.67, "between_those_O_Å": 2.61, "nearest_O's_metals": "Ga at 1.89 Å (5 O), In at 2.10 Å (5 O)", "Bader_charge_e": 0.63}], "trapped_electrons": {"of_the_highest_filled_level": "Ga with 3 O has 22% (and gains 0.71 e), Ga with 4 O has 18% (and gains 0.51 e)", "closest_of_those_metals": "Ga–Ga at 2.40 Å, against 3.15 in the perfect film"}, "H's_wavenumbers_cm⁻¹": [3121, 1240, 768], "film's_change": {"furthest_move": "In by 1.62 Å", "move_over_0.5_Å": "1 In, 8 O and 3 Ga", "bonds_broken": "3 In–O and 5 Ga–O", "bonds_made": "4 In–O and 2 Ga–O"}, "atoms_within_3.5_Å_xyz": "H 0.00 0.00 0.00; O 0.48 -0.73 -0.47; O -0.16 1.49 0.74; Ga 2.26 -0.34 0.03; In -0.85 -1.55 -1.88; O -2.46 -0.82 -0.53; O 1.87 -0.42 2.01; In -1.29 1.31 2.45; O 2.67 1.50 0.29; In -1.16 2.83 -0.49; O 0.23 2.32 -2.05; Ga 1.51 2.37 1.59; O -2.00 -0.63 2.47; O -1.63 0.10 -2.90; O 2.78 0.07 -1.84; O 0.36 -2.91 1.84", "formation_energy_eV": {"r²SCAN": 0.12, "HSE06": -0.01, "DD-PBE0": -0.41, "HISS": -0.21, "HSE06, relaxed": -0.05}, "notes": ["The film doesn't go back once this form is undone, but in r²SCAN stays 0.51 eV over where it began, which could hide a gain of its own."]}, {"hydrogen_is": "a hydroxyl", "hydrogen": [{"nearest_O_Å": 1.089, "next_O_Å": 1.37, "between_those_O_Å": 2.45, "nearest_O's_metals": "Ga at 1.87 Å (4 O), Ga at 1.88 Å (4 O)", "Bader_charge_e": 0.63}], "trapped_electrons": {"of_the_highest_filled_level": "In with 4 O has 23% (and gains 0.68 e), In with 4 O has 16% (and gains 0.48 e)", "closest_of_those_metals": "In–In at 2.77 Å, against 4.58 in the perfect film"}, "H's_wavenumbers_cm⁻¹": [1640, 1384, 1215], "film's_change": {"furthest_move": "In by 2.95 Å", "move_over_0.5_Å": "3 In, 7 O and 1 Ga", "bonds_broken": "6 In–O and 1 Ga–O", "bonds_made": "5 In–O"}, "atoms_within_3.5_Å_xyz": "H 0.00 0.00 0.00; O -0.50 0.72 0.65; O 0.74 -0.66 -0.94; Ga 1.25 0.91 -1.77; Ga 0.76 2.09 0.89; Ga -2.35 0.67 0.34; O 0.77 -2.13 1.42; Ga 1.93 -1.89 -0.04; O 2.18 1.62 -0.22; In -1.30 -2.51 0.50; O -2.76 -1.06 0.06; O -1.41 -1.66 2.47; O 0.26 2.29 -2.37; Ga 0.29 -1.26 3.12; O -2.82 1.72 -1.10", "formation_energy_eV": {"r²SCAN": 0.18, "HSE06": 0.03, "DD-PBE0": -0.35, "HISS": -0.11, "HSE06, relaxed": -0.06}, "notes": ["The film doesn't go back once this form is undone, but in r²SCAN stays 0.83 eV over where it began, which could hide a gain of its own."]}], "that_level_with_the_lower_of_H⁻_and_a_hydroxyl_beside_two_trapped_electrons_eV": {"r²SCAN": 0.65, "HSE06": 0.53, "DD-PBE0": 0.13, "HISS": 0.3, "HSE06, relaxed": 0.48}, "methods_agree_on_that_one's_sign": true, "notes": ["The defect was undone at 62 minima of charge +1, and the film gained under 0.05 eV at each."], "run_times": ["rough r²SCAN relaxations of a search, in our DFT code, 55 runs (181 atoms): 218 to 881 s each on 8 vCPUs (AMD EPYC, Intel Xeon).", "rough r²SCAN relaxations of a search, in our DFT code, 31 runs (180 to 181 atoms): 8 to 75 s each on one H200.", "r²SCAN single points at the search's sites, with the search for lower states, in our DFT code, 5 runs (181 atoms): 21 to 110 s each on one H200.", "r²SCAN relaxation and single point, in our DFT code, 7 runs (180 to 181 atoms): 11 to 15 s each on one H200.", "single points in HSE06, DD-PBE0, HISS, with the search for lower states, in our DFT code, 17 runs (180 to 181 atoms): 36 to 51 s each on one H200.", "HSE06 relaxation and single point, in our DFT code, 7 runs (180 to 181 atoms): 19 to 22 s each on one H200.", "single points in r²SCAN, HSE06, DD-PBE0, HISS, with the search for lower states, in our DFT code (180 atoms): 125 s on one H200.", "single points in HSE06, with the search for lower states, in our DFT code (180 atoms): 38 s on one H200.", "the whole cell's rough r²SCAN force constants, by finite differences, in our DFT code, 14 runs (181 atoms): 122 to 175 s each on one H200.", "r²SCAN saddle search and single point, in our DFT code, 10 runs (181 atoms): 13 to 18 s each on one H200.", "HSE06 saddle search and single point, in our DFT code, 10 runs (181 atoms): 26 to 73 s each on one H200.", "the molecule H₂ in each method, in our DFT code (2 atoms): 43 s on one H200.", "r²SCAN saddle search and single point, in our DFT code, 6 runs (181 atoms): 223 to 299 s each on 8 vCPUs (AMD EPYC).", "single points in HSE06, DD-PBE0, HISS, with the search for lower states, in our DFT code, 8 runs (181 atoms): 40 to 68 s each on one H100.", "HSE06 saddle search and single point, in our DFT code, 5 runs (181 atoms): 32 to 34 s each on one H100.", "the whole cell's rough r²SCAN force constants, by finite differences, in our DFT code, 6 runs (181 atoms): 143 to 166 s each on one H100.", "r²SCAN force constants by finite differences, in our DFT code, 6 runs (181 atoms): 10 to 15 s each on one H200.", "rough r²SCAN relaxations of a search, in our DFT code, 98 runs (180 to 181 atoms): 107 to 3,980 s each on 4 vCPUs (AMD EPYC, Intel Xeon).", "r²SCAN relaxation and single point, in our DFT code, 4 runs (180 to 181 atoms): 227 to 410 s each on 8 vCPUs (AMD EPYC, Intel Xeon).", "HSE06 relaxation and single point, in our DFT code, 2 runs (181 atoms): 34 to 37 s each on one H100.", "r²SCAN force constants by finite differences, in our DFT code, 2 runs (181 atoms): 356 to 372 s each on 8 vCPUs (AMD EPYC)."]}